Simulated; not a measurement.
{"material": "amorphous SiO₂/largely crystalline HfO₂ with an oxide layer of 75% Na and 25% Ti", "family": "dipole layers between amorphous silica and largely crystalline hafnia", "design": {"dopant": "Ti", "codopant": "Na", "share": 75}, "added_cations_1e14_per_cm2": {"Na": 5.44, "Ti": 1.81}, "method": "Learned potentials made this structure. NEP89 quenched the two films, and PET-MAD relaxed them, and then, with every mass set to 25 u, melted the middle of the stack at 5000 K, held it at 3200 K for 4.5 ps, cooled it to 1400 K in 9 ps and then to 100 K, and relaxed it. r²SCAN at 500 eV (PAW, Γ point, dipole correction) then relaxed it for up to 12 steps, towards 0.12 eV/Å. Atoms tagged 0 stayed where the potentials put them, and those tagged 2 moved as one body. The undoped stacks' and crystalline oxides' values were calculated beforehand in the DFT code, with the same PAW files. A threshold shift is the vacuum step of a blank, which is the same stack with a layer of HfO₂, less this stack's.", "check_against_measurements": "This method missed its check: for six elements, differences between mean shifts were 0.32 V off, where 0.25 was allowed and predicting no change gives 0.44. That supports a large change's direction, and not its size. The other quantities are unchecked. No measured shift was compared for Na. Measured with Ti alone, in other stacks: about +0.25 V for 1 nm of its oxide (Maeng et al., Applied Physics Letters 96, 082905, 2010).", "limits": "There is no silicon channel, gate metal or fixed charge, and the layer was put at the interface by hand. The potentials have no explicit long-range electrostatics. PET-MAD's energies favour large dipoles more than r²SCAN's do, so it probably exaggerates differences between layers. The slab's free faces can set its gap. The melt's height is fixed by an assumed volume for each oxide, which the added thickness mostly repeats.", "note": "This is one small glass. Its step scatters from glass to glass by 0.6 to 1.2 V, depending on the layer, so only the mean of many is a prediction. A state's shares are as the DFT code divides it among the atoms, and another division would give other shares.", "zero_of_the_shifts": "The blank only adds HfO₂ to HfO₂, which should shift nothing, yet its vacuum step lies 0.26 ± 0.05 V from that of the stack with no layer, for an unknown cause. So the zero of these shifts is unsure by about that much, and those from the blank were mostly more negative than the measured ones.", "threshold_shift_of_all_cells_V": {"mean": -1.309, "standard_error": 0.075, "cells": 128, "mean_from_the_stack_with_no_layer": -1.045}, "r2SCAN": {"vacuum_step_hafnia_less_silica_eV": -0.126, "slab_gap_eV": 3.155, "highest_filled_state_shares": {"O": 0.94, "Si": 0.0, "Hf": 0.04, "Na": 0.0, "Ti": 0.02}, "lowest_empty_state_shares": {"O": 0.2, "Si": 0.0, "Hf": 0.05, "Na": 0.0, "Ti": 0.76}, "threshold_shift_V": -1.243, "largest_force_left_eV_per_angstrom": 0.107, "dopants": {"Na": {"effective_coordination_number": 3.3, "oxygen_bond_angstrom": 2.324, "share_of_its_oxygens_on_Si": 0.83, "share_of_its_oxygens_on_Hf": 0.28}, "Ti": {"effective_coordination_number": 5.07, "oxygen_bond_angstrom": 1.918, "share_of_its_oxygens_on_Si": 0.09, "share_of_its_oxygens_on_Hf": 0.91}}, "Si_O_Si_bridges": 44, "oxygens_on_one_Si": 9, "O_O_bonds": 0}, "structure_from_the_learned_potentials": {"cell_angstrom": [10.5, 10.5, 28.0], "elements": "O O Si O O O O Si Si O O Si O O O Si O O Si Si Si O O Si O O O Si O O Si Si O O O O O Si Si O O O Si Si O O Si O O Si O O O O O O O O O Si O Si Si O O O O Si Si O O Si Hf O O O Hf Hf O O O Hf O Hf O Hf Hf O O Hf Hf O O O O Hf O O O O Hf Hf O Hf Hf O O O O O O O O O Hf Hf Hf Hf O O O O O Hf O O Hf O O O O Hf O O O Hf Hf O O O Hf O O O O Na O Na Na O Na Na O Ti O Ti O O Na", "tags": "100010111010110001101101111100110011101101010001000101011110010100001000112212121111212222222122211212122112112211121222122111111112122211221221111111111111111", "positions_angstrom": [[9.356, 2.081, 10.904], [0.514, 7.755, 8.032], [7.578, 5.099, 6.07], [5.448, 2.96, 7.425], [9.959, 9.977, 10.983], [6.96, 9.418, 5.853], [10.333, 6.044, 10.115], [9.276, 2.914, 12.34], [2.899, 0.404, 9.666], [1.35, 4.02, 5.486], [5.2, 10.083, 15.167], [0.034, 3.964, 6.47], [1.302, 1.11, 9.823], [7.055, 9.967, 13.317], [3.249, 5.728, 5.716], [6.077, 6.374, 8.324], [7.47, 6.648, 5.497], [10.286, 4.137, 12.025], [10.241, 0.799, 10.185], [3.808, 7.034, 6.48], [7.379, 5.041, 13.58], [7.851, 3.61, 12.776], [5.039, 7.69, 5.652], [3.95, 0.413, 12.628], [0.675, 6.536, 12.679], [6.78, 9.928, 10.673], [5.979, 1.908, 10.142], [5.711, 6.37, 11.357], [6.71, 7.757, 7.757], [0.316, 5.029, 7.662], [5.818, 0.405, 9.676], [6.194, 0.535, 14.254], [4.504, 6.445, 7.854], [2.979, 3.756, 7.557], [5.234, 1.337, 13.145], [3.09, 0.93, 11.396], [9.815, 1.954, 13.517], [4.164, 3.02, 8.382], [0.554, 5.446, 11.523], [3.01, 0.425, 13.957], [4.05, 3.232, 5.234], [2.189, 6.112, 9.053], [5.555, 2.891, 5.818], [3.562, 10.265, 15.375], [9.461, 0.794, 8.664], [3.743, 1.508, 8.79], [9.966, 0.881, 7.135], [4.437, 10.061, 9.834], [0.534, 10.145, 6.822], [2.902, 4.169, 5.966], [2.411, 9.718, 8.562], [6.388, 6.162, 9.882], [6.595, 4.036, 5.306], [9.431, 1.643, 16.692], [0.008, 2.388, 6.858], [8.428, 6.243, 13.516], [6.375, 7.708, 11.941], [4.112, 6.343, 11.032], [2.041, 4.794, 11.197], [0.559, 6.25, 8.673], [9.084, 4.483, 5.905], [6.227, 9.291, 12.057], [1.488, 8.949, 7.476], [4.156, 4.123, 9.657], [8.576, 0.774, 6.325], [6.12, 1.372, 5.643], [6.996, 5.216, 7.606], [7.029, 0.372, 6.579], [3.14, 5.344, 10.13], [2.605, 8.134, 6.59], [6.599, 0.377, 8.204], [6.583, 7.89, 6.133], [1.722, 1.98, 17.283], [2.918, 8.923, 19.201], [6.463, 5.361, 22.758], [1.544, 0.113, 20.952], [4.21, 3.854, 18.621], [2.655, 8.86, 21.234], [5.102, 5.735, 18.092], [9.321, 3.611, 20.754], [8.003, 5.301, 19.046], [1.521, 5.36, 17.214], [2.775, 8.903, 15.542], [9.565, 3.584, 18.641], [4.021, 1.863, 22.723], [1.0, 8.554, 16.595], [0.068, 0.109, 22.34], [4.074, 0.113, 20.758], [9.269, 1.862, 22.714], [2.658, 1.862, 21.243], [7.905, 5.36, 21.231], [9.268, 5.365, 22.71], [6.464, 8.856, 22.759], [5.954, 0.373, 18.071], [1.212, 1.861, 22.766], [5.32, 0.107, 22.343], [4.071, 3.61, 20.759], [10.343, 8.708, 18.396], [4.636, 9.453, 12.433], [6.79, 3.608, 20.952], [6.824, 5.133, 17.076], [5.318, 7.108, 22.337], [1.323, 2.175, 15.293], [5.319, 3.609, 22.344], [7.907, 1.86, 21.236], [2.919, 3.739, 17.148], [3.435, 0.686, 16.715], [1.541, 3.611, 20.953], [8.224, 3.709, 17.078], [10.312, 6.69, 16.758], [9.318, 7.109, 20.747], [6.791, 0.109, 20.949], [0.109, 5.378, 18.863], [2.866, 5.405, 19.137], [7.324, 1.769, 17.172], [0.066, 3.61, 22.342], [6.871, 8.901, 17.587], [2.655, 5.362, 21.237], [1.211, 5.363, 22.76], [9.323, 0.114, 20.752], [2.413, 7.215, 17.467], [4.069, 7.108, 20.753], [6.464, 1.857, 22.763], [4.098, 10.492, 18.611], [0.96, 0.023, 17.21], [0.385, 1.918, 18.908], [9.764, 0.225, 18.43], [8.205, 10.245, 17.091], [5.833, 3.238, 17.642], [1.621, 5.818, 15.253], [6.699, 4.915, 15.052], [0.066, 7.11, 22.334], [7.894, 8.644, 19.183], [1.538, 7.111, 20.942], [4.021, 8.858, 22.709], [7.905, 8.859, 21.229], [10.257, 6.352, 14.555], [0.408, 3.649, 17.063], [6.789, 7.11, 20.941], [1.213, 8.857, 22.759], [9.288, 6.941, 18.56], [9.27, 8.861, 22.704], [4.019, 5.363, 22.714], [6.989, 1.535, 15.168], [9.727, 4.399, 14.821], [9.639, 9.906, 13.27], [8.242, 1.836, 19.068], [5.678, 3.127, 11.844], [8.572, 8.835, 9.666], [3.198, 1.852, 19.001], [2.634, 7.342, 13.8], [1.674, 2.28, 13.021], [6.076, 5.274, 12.481], [3.769, 7.188, 18.68], [4.922, 8.505, 17.928], [10.103, 2.731, 15.34], [0.063, 8.402, 14.858], [7.615, 7.069, 17.071], [7.811, 2.615, 9.165]]}, "structure_after_r2SCAN": {"cell_angstrom": [10.5, 10.5, 28.0], "elements": "O O Si O O O O Si Si O O Si O O O Si O O Si Si Si O O Si O O O Si O O Si Si O O O O O Si Si O O O Si Si O O Si O O Si O O O O O O O O O Si O Si Si O O O O Si Si O O Si Hf O O O Hf Hf O O O Hf O Hf O Hf Hf O O Hf Hf O O O O Hf O O O O Hf Hf O Hf Hf O O O O O O O O O Hf Hf Hf Hf O O O O O Hf O O Hf O O O O Hf O O O Hf Hf O O O Hf O O O O Na O Na Na O Na Na O Ti O Ti O O Na", "tags": "100010111010110001101101111100110011101101010001000101011110010100001000112212121111212222222122211212122112112211121222122111111112122211221221111111111111111", "positions_angstrom": [[9.338, 2.034, 10.802], [0.514, 7.755, 8.032], [7.578, 5.099, 6.07], [5.448, 2.96, 7.425], [10.074, 9.961, 10.955], [6.96, 9.418, 5.853], [10.296, 5.996, 10.081], [9.211, 2.79, 12.262], [2.898, 0.39, 9.638], [1.35, 4.02, 5.486], [5.147, 9.727, 15.007], [0.034, 3.964, 6.47], [1.309, 1.159, 9.744], [7.03, 9.778, 13.194], [3.249, 5.728, 5.716], [6.077, 6.374, 8.324], [7.47, 6.648, 5.497], [10.211, 4.037, 11.975], [10.271, 0.793, 10.143], [3.808, 7.034, 6.48], [7.285, 4.808, 13.495], [7.753, 3.428, 12.638], [5.039, 7.69, 5.652], [3.877, 0.103, 12.527], [0.621, 6.406, 12.616], [6.78, 9.747, 10.572], [5.995, 1.801, 10.214], [5.677, 6.231, 11.334], [6.71, 7.757, 7.757], [0.316, 5.029, 7.662], [5.836, 0.328, 9.672], [6.11, 0.261, 14.142], [4.504, 6.445, 7.854], [2.979, 3.756, 7.557], [5.11, 1.059, 13.075], [2.987, 0.71, 11.358], [9.71, 1.733, 13.361], [4.164, 3.02, 8.382], [0.502, 5.325, 11.463], [2.914, -0.001, 13.825], [4.05, 3.232, 5.234], [2.185, 6.12, 9.05], [5.555, 2.891, 5.818], [3.5, 9.83, 15.216], [9.461, 0.794, 8.664], [3.743, 1.508, 8.79], [9.966, 0.881, 7.135], [4.436, 10.032, 9.772], [0.534, 10.145, 6.822], [2.902, 4.169, 5.966], [2.411, 9.718, 8.562], [6.347, 6.054, 9.858], [6.595, 4.036, 5.306], [9.326, 1.235, 16.56], [0.008, 2.388, 6.858], [8.328, 6.014, 13.446], [6.448, 7.52, 11.894], [4.07, 6.291, 11.034], [1.985, 4.692, 11.114], [0.559, 6.25, 8.673], [9.084, 4.483, 5.905], [6.224, 9.092, 11.942], [1.488, 8.949, 7.476], [4.154, 4.103, 9.654], [8.576, 0.774, 6.325], [6.12, 1.372, 5.643], [6.996, 5.216, 7.606], [7.029, 0.372, 6.579], [3.11, 5.303, 10.117], [2.605, 8.134, 6.59], [6.599, 0.377, 8.204], [6.583, 7.89, 6.133], [1.606, 1.544, 17.09], [2.788, 8.474, 18.976], [6.334, 4.911, 22.549], [1.415, -0.337, 20.743], [4.085, 3.399, 18.421], [2.526, 8.41, 21.025], [4.985, 5.294, 17.916], [9.192, 3.162, 20.544], [7.885, 4.875, 18.845], [1.431, 4.922, 17.038], [2.749, 8.452, 15.382], [9.462, 3.146, 18.453], [3.892, 1.413, 22.513], [0.96, 8.153, 16.476], [-0.06, -0.34, 22.13], [3.945, -0.336, 20.549], [9.141, 1.413, 22.504], [2.529, 1.413, 21.034], [7.776, 4.91, 21.021], [9.139, 4.916, 22.5], [6.336, 8.406, 22.55], [5.84, -0.063, 17.886], [1.083, 1.411, 22.557], [5.191, -0.343, 22.134], [3.943, 3.16, 20.55], [10.253, 8.282, 18.243], [4.619, 9.19, 12.256], [6.662, 3.158, 20.742], [6.726, 4.718, 16.952], [5.19, 6.658, 22.127], [1.139, 1.735, 15.131], [5.19, 3.159, 22.135], [7.778, 1.41, 21.027], [2.825, 3.297, 16.925], [3.33, 0.261, 16.534], [1.413, 3.161, 20.744], [8.128, 3.285, 16.889], [10.258, 6.29, 16.6], [9.19, 6.66, 20.538], [6.662, -0.341, 20.74], [-0.005, 4.945, 18.679], [2.741, 4.953, 18.926], [7.204, 1.346, 17.039], [-0.062, 3.161, 22.133], [6.77, 8.467, 17.372], [2.526, 4.913, 21.027], [1.082, 4.913, 22.551], [9.194, -0.335, 20.542], [2.375, 6.751, 17.241], [3.94, 6.658, 20.543], [6.335, 1.407, 22.553], [3.991, 10.043, 18.429], [0.865, -0.399, 17.053], [0.281, 1.492, 18.726], [9.656, -0.208, 18.258], [8.097, 9.828, 16.906], [5.741, 2.818, 17.495], [1.518, 5.377, 15.071], [6.57, 4.596, 14.93], [-0.063, 6.66, 22.125], [7.774, 8.211, 18.972], [1.409, 6.661, 20.733], [3.892, 8.409, 22.5], [7.776, 8.41, 21.019], [10.164, 6.043, 14.449], [0.306, 3.234, 16.886], [6.66, 6.66, 20.732], [1.084, 8.408, 22.55], [9.186, 6.527, 18.372], [9.142, 8.411, 22.495], [3.891, 4.913, 22.505], [6.893, 1.276, 15.034], [9.571, 4.088, 14.694], [9.704, 9.727, 13.246], [8.133, 1.398, 18.891], [5.507, 2.947, 11.915], [8.694, 8.726, 9.768], [3.082, 1.414, 18.801], [2.678, 6.799, 13.728], [1.536, 1.861, 12.947], [5.972, 5.098, 12.426], [3.684, 6.74, 18.493], [4.836, 8.075, 17.757], [9.939, 2.406, 15.237], [-0.041, 8.083, 14.794], [7.547, 6.643, 16.883], [7.763, 2.558, 9.191]]}, "run_times": ["melt and quench of 2 cells with the learned potential PET-MAD, 64 runs (159 atoms): 2,550 to 6,234 s each on 4 vCPUs (AMD EPYC, Intel Xeon).", "r²SCAN relaxation, 128 runs (159 atoms): 99 to 938 s each on 16 vCPUs (AMD EPYC, Intel Xeon).", "HSE06 single point, 4 runs (159 atoms): 542 to 815 s each on 16 vCPUs (AMD EPYC, Intel Xeon)."]}